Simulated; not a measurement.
{"material": "amorphous B₅₅Al₂₄Ge₁₂Si₉ oxide", "nominal_atomic_percent": {"Al": 9.21, "B": 21.11, "Ge": 4.61, "O": 61.61, "Si": 3.45}, "how_its_cells_were_made": "The learned potential PET-MAD-S 1.6 cooled 6 melts of about 99 atoms (starting temperature 3300 to 3800 K) at 90 to 100 K/ps, with its pressure corrected to DFT's, to 45% of their starting temperature, and then to 300 K in a few ps. VASP, in r²SCAN+rVV10 without spin, then relaxed each glass's atoms and volume at 0 K. Springs kept the hot anions from pairing. So fast a quench leaves more disorder than a real glass has, and the composition may really crystallise or unmix.", "cell": "Number 6 of 6. One cell's values scatter about the glass's.", "atoms_in_the_cell": {"Al": 9, "B": 21, "Ge": 4, "O": 61, "Si": 4}, "structure": {"method": "A learned potential's quench, last relaxed in r²SCAN+rVV10 by our DFT code.", "cubic_cell_side_angstrom": 10.925, "positions_angstrom": {"Al": [[7.9, 1.35, 9.22], [1.68, 9.46, 6.99], [3.81, 9.48, 9.05], [2.3, 1.64, 1.71], [1.16, 5.9, 4.5], [6.61, 4.15, 1.48], [4.1, 9.74, 1.78], [7.78, 1.01, 1.12], [8.77, 10.69, 3.37]], "B": [[8.2, 7.76, 6.65], [9.28, 3.1, 10.12], [2.81, 2.56, 9.88], [4.44, 10.53, 6.52], [5.66, 10.72, 10.37], [7.96, 4.13, 5.3], [6.56, 9.31, 5.57], [10.7, 0.52, 1.19], [1.96, 6.64, 7.28], [5.23, 5.24, 10.55], [0.29, 7.29, 0.21], [4.59, 5.77, 1.87], [2.95, 3.73, 3.94], [6.46, 9.73, 3.13], [5.72, 5.19, 7.34], [3.92, 3.87, 6.14], [10.67, 9.94, 5.15], [4.12, 1.48, 3.17], [7.8, 5.98, 8.44], [4.77, 6.74, 8.54], [9.28, 6.2, 5.22]], "Ge": [[9.92, 3.05, 7.19], [5.06, 1.58, 8.19], [1.79, 4.15, 7.93], [6.86, 2.11, 3.81]], "O": [[9.92, 4.14, 10.64], [1.31, 7.21, 3.4], [1.82, 4.38, 3.81], [0.7, 1.13, 1.94], [0.05, 0.04, 10.85], [1.68, 3.13, 9.35], [8.71, 3.22, 6.0], [0.24, 8.42, 10.34], [10.4, 5.66, 4.77], [9.1, 7.51, 5.65], [4.0, 3.91, 4.79], [2.2, 5.77, 8.36], [7.2, 8.71, 6.58], [4.95, 9.97, 0.27], [3.39, 9.97, 7.27], [9.75, 10.12, 6.21], [3.15, 2.53, 3.1], [8.11, 5.75, 9.75], [1.07, 9.89, 5.47], [1.75, 7.92, 7.65], [5.27, 9.24, 2.93], [3.53, 6.37, 2.46], [6.92, 3.66, 4.54], [10.67, 1.48, 7.08], [8.58, 2.1, 10.78], [1.43, 6.83, 0.78], [7.17, 9.48, 4.32], [3.63, 0.51, 2.31], [8.16, 1.12, 4.28], [5.14, 6.47, 7.24], [0.46, 10.19, 8.29], [2.68, 8.84, 1.78], [4.62, 0.96, 6.62], [8.08, 5.06, 1.37], [9.39, 0.42, 1.69], [2.76, 3.39, 6.7], [5.28, 9.78, 5.78], [8.86, 0.09, 8.56], [6.85, 0.45, 10.57], [8.11, 5.46, 5.29], [0.14, 4.3, 7.34], [7.25, 10.52, 2.29], [5.33, 4.8, 2.46], [7.0, 2.4, 2.02], [9.09, 2.85, 8.76], [1.96, 6.15, 6.04], [2.86, 2.15, 0.22], [8.29, 7.09, 7.84], [2.4, 10.0, 9.9], [6.67, 2.02, 8.23], [5.24, 1.4, 3.87], [5.86, 4.07, 10.83], [4.86, 6.17, 0.57], [10.02, 6.67, 0.43], [5.08, 10.84, 9.09], [3.93, 2.49, 9.07], [7.02, 5.06, 7.77], [4.9, 5.56, 9.26], [4.49, 7.95, 9.04], [5.05, 4.08, 6.88], [10.19, 9.91, 3.9]], "Si": [[0.82, 9.85, 9.94], [9.01, 5.47, 0.14], [2.24, 7.33, 2.12], [10.07, 0.04, 7.54]]}}, "density": {"method": "The volume that VASP's r²SCAN+rVV10 gave after the learned potential's quench.", "known_error": "It was 4% from the measured density (root mean square) in 45 oxide glasses and dense films.", "g_per_cm3": 2.35}, "thermal_conductivity": {"method": "Calculated by the harmonic theory of Allen and Feldman, in r²SCAN+rVV10 without spin, by our plane-wave PAW DFT code. That relaxed the cell's atoms again at its volume, to 0.003 eV/Å, and found its force constants by perturbation theory, at 500 eV and Γ. They were interpolated to 4×4×4 wavevectors, with the long-ranged forces of the Born charges. A mode's diffusivity sums its couplings to the others by the heat flux, and we gave that sum's delta function a Gaussian's standard deviation of 1.8 meV, which is four spacings of the lower half of the modes. The modes have Bose–Einstein statistics, and the structure is frozen at every temperature. Anharmonicity, the long free paths of sound waves, any electrons' heat and a film's interfaces are left out.", "known_error": "It usually reads low, and it failed its check on films. For about 55 bulk oxide glasses at room temperature, it gave a median 0.8 of the measured value, and 0.65 to 1.1 for eight in ten. About a quarter of those were measured as diffusivities, which we multiplied by our own heat capacities. For 19 oxide and nitride films the median was 0.8 too, but that range was 0.5 to 1.6, and it predicted the changes between one laboratory's films no better than assuming none. In–Zn and In–Ga–Zn oxides read 0.45 to 0.75, and no oxide of Hf or Zr could be checked. Other temperatures are nearly unchecked, and the cold values can be much lower still, as Si₃N₄'s was at 100 K.", "cautions": ["Some of these results are doubtful; see the notes after them."], "at_300_k_w_per_m_k": 0.647, "along_x_y_and_z_at_300_k_w_per_m_k": [0.731, 0.601, 0.61], "by_temperature_w_per_m_k": {"100 K": 0.347, "150 K": 0.461, "200 K": 0.542, "250 K": 0.601, "300 K": 0.647, "400 K": 0.714, "500 K": 0.759, "600 K": 0.791}, "notes_on_the_results": {"cautions": ["In this cell, some interpolated modes away from Γ are imaginary, and are left out."]}}, "dielectric_response": {"method": "Perturbation theory in r²SCAN+rVV10 by our DFT code, on a shifted 2×2×2 mesh, with the ions' part from the harmonic modes at Γ. One soft mode can dominate that part in a cell.", "known_error": "These weren't themselves checked against measurements. In 356 oxide cells both constants were a median 2% above those of a method in VASP, whose static constant erred by about 25% against measured oxides. That one was 1.6 to 1.8 times too high for five of nine films with much La or Zr, and only 0.4 to 0.6 of the four highest measured constants, those of Nb₂O₅, SrTa₂O₆, LaLuO₃ and a bismuth borate.", "electronic_dielectric_constant": 2.29, "static_dielectric_constant": 4.99, "mean_born_charges_e": {"Al": 2.75, "B": 2.22, "Ge": 3.2, "O": -1.59, "Si": 3.26}}, "run_times": ["r²SCAN+rVV10 relaxation, perturbation theory with a field and Allen–Feldman sums in our DFT code (99 atoms): 450 s on 16 vCPUs (AMD EPYC)."]}